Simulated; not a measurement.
{"material": "amorphous Si₀.₇Tm₀.₃O₁.₈₅ on GaN", "family": "amorphous insulators on GaN and silicon carbide", "design": {"channel": "GaN", "host": "Si", "guest": "Tm", "share": 0.3, "nitrogen": 0}, "what": "one periodic stack of amorphous Si₀.₇Tm₀.₃O₁.₈₅ and GaN(0001), with two interfaces", "formula": "Ga120Tm12H18N120O83Si28", "method": "Quenched from the melt with the learned potential PET-MAD, and partly relaxed in r²SCAN (our DFT code) with the channel's inner planes held. The barriers use this stack's line-up, HSE06 edges for the channel, and dielectric-dependent PBE0 edges for the vibrating glass. The channel is two mirrored halves, whose backs are capped with hydrogen and face each other across a gap.", "check_against_measurements": {"summary": "Barriers for holes were compared with 18 photoemission values from three groups, mostly of simple oxides on GaN. A change of insulator within one group's values was 0.63 eV off, against 1.03 eV for predicting no change, but among the metal oxides alone it was hardly better than predicting no change. Barriers for electrons failed the same check (1.6 eV off, no better than no change), and oxynitrides, the interface's own dipole and the other properties are unchecked.", "properties": {"barrier for holes": {"bar": "missed, with an error in a change of 0.63 eV, where 0.5 was allowed and predicting no change gives 1.03", "least_change_taken_as_resolved": "0.65 eV"}}, "failed": {"barrier for electrons": "an error in a change of 1.63 eV, against a bar of 0.50 and 1.60 for predicting no change"}}, "known_limit": "Against 12 measured cases on GaN and SiC, ten of this method's conduction edges were within about 0.8 eV, as often high as low. MgO's was about 3 eV too low, and that of an oxide of Al and Ti 1.5 eV too high. So a change in the barrier for electrons between insulators was no better than predicting none. Where our DFT code holds a lanthanide's 4f shell in the core, it uses pslibrary's PAW files with an added f projector. That projector was set by agreement with VASP, so a repeat in VASP isn't wholly independent.", "caveats": ["The learned potential treated Tm as Lu. DFT has Tm with its 4f shell in the core, so the edges leave out any 4f levels.", "By our own rule, a cell is partly crystallised if its cations' strongest Bragg peak is over half a perfect crystal's. Glassy ones have 0.15 to 0.4 of it, and some lie between.", "The hybrid's gaps of these glasses can miss those of real films by about 2 eV either way. Silica's is 9.9 eV against a measured 8.9 (Afanas'ev and Stesmans, 2000), and MgO's barriers on GaN are 2.3 eV for holes and 0.1 for electrons, against a measured 1.2 and 2.8 (Supardan and colleagues, 2019)."], "against_photoemission": "This very pair wasn't compared. In the check's SiO₂ on GaN, the barrier for holes is within 0.1 eV of the median of 2 series of measurements (whose values span 1.2 eV). This design may miss by another amount.", "quench_ps": 13.8, "partly_crystallised": false, "strongest_bragg_peak_of_the_cations": 0.189, "barriers_ev": {"electrons": 3.365, "holes": 1.597}, "r2scan_gap_at_one_k_point_ev": 1.663, "largest_force_left_ev_angstrom": 0.128, "structure_from_learned_potential": {"lattice_angstrom": [[9.567, 5.524, 0.0], [-9.567, 5.524, 0.0], [0.0, 0.0, 46.718]], "sites_fractional": [["Ga", 0.9967, 0.5027, 0.6], ["Ga", 0.1609, 0.8307, 0.6012], ["Ga", 0.9936, 0.9995, 0.6004], ["Ga", 0.167, 0.3352, 0.5941], ["Ga", 0.3301, 0.6643, 0.6017], ["Ga", 0.3361, 0.1703, 0.6005], ["Ga", 0.5075, 0.5081, 0.6018], ["Ga", 0.6663, 0.8415, 0.6006], ["Ga", 0.4975, 0.9983, 0.6034], ["Ga", 0.6656, 0.333, 0.5993], ["Ga", 0.8298, 0.6687, 0.5982], ["Ga", 0.8314, 0.1687, 0.5966], ["N", 0.1651, 0.6659, 0.587], ["N", 0.33, 0.9979, 0.5882], ["N", 0.1661, 0.1665, 0.5878], ["N", 0.3366, 0.5003, 0.5871], ["N", 0.4943, 0.8331, 0.588], ["N", 0.5009, 0.3394, 0.5866], ["N", 0.6679, 0.6758, 0.5862], ["N", 0.8329, 0.0032, 0.5844], ["N", 0.6609, 0.1629, 0.5861], ["N", 0.83, 0.5006, 0.5859], ["N", 0.998, 0.8357, 0.5866], ["N", 0.0018, 0.3395, 0.586], ["Ga", 0.167, 0.6669, 0.5453], ["Ga", 0.3334, 0.999, 0.5458], ["Ga", 0.1666, 0.1648, 0.5446], ["Ga", 0.336, 0.502, 0.5446], ["Ga", 0.4996, 0.8342, 0.5458], ["Ga", 0.5004, 0.3348, 0.5451], ["Ga", 0.6669, 0.6683, 0.5447], ["Ga", 0.833, 0.9993, 0.544], ["Ga", 0.6645, 0.1652, 0.5446], ["Ga", 0.8326, 0.4998, 0.5444], ["Ga", 0.0001, 0.8337, 0.5449], ["Ga", 0.9993, 0.3345, 0.5437], ["N", 0.0, 0.5, 0.5313], ["N", 0.1667, 0.8333, 0.5313], ["N", 0.0, 0.0, 0.5313], ["N", 0.1667, 0.3333, 0.5313], ["N", 0.3333, 0.6667, 0.5313], ["N", 0.3333, 0.1667, 0.5313], ["N", 0.5, 0.5, 0.5313], ["N", 0.6667, 0.8333, 0.5313], ["N", 0.5, 0.0, 0.5313], ["N", 0.6667, 0.3333, 0.5313], ["N", 0.8333, 0.6667, 0.5313], ["N", 0.8333, 0.1667, 0.5313], ["Ga", 0.0, 0.5, 0.4894], ["Ga", 0.1667, 0.8333, 0.4894], ["Ga", 0.0, 0.0, 0.4894], ["Ga", 0.1667, 0.3333, 0.4894], ["Ga", 0.3333, 0.6667, 0.4894], ["Ga", 0.3333, 0.1667, 0.4894], ["Ga", 0.5, 0.5, 0.4894], ["Ga", 0.6667, 0.8333, 0.4894], ["Ga", 0.5, 0.0, 0.4894], ["Ga", 0.6667, 0.3333, 0.4894], ["Ga", 0.8333, 0.6667, 0.4894], ["Ga", 0.8333, 0.1667, 0.4894], ["N", 0.1667, 0.6667, 0.4757], ["N", 0.3333, 1.0, 0.4757], ["N", 0.1667, 0.1667, 0.4757], ["N", 0.3333, 0.5, 0.4757], ["N", 0.5, 0.8333, 0.4757], ["N", 0.5, 0.3333, 0.4757], ["N", 0.6667, 0.6667, 0.4757], ["N", 0.8333, 1.0, 0.4757], ["N", 0.6667, 0.1667, 0.4757], ["N", 0.8333, 0.5, 0.4757], ["N", 0.0, 0.8333, 0.4757], ["N", 1.0, 0.3333, 0.4757], ["Ga", 0.1667, 0.6667, 0.4338], ["Ga", 0.3333, 1.0, 0.4338], ["Ga", 0.1667, 0.1667, 0.4338], ["Ga", 0.3333, 0.5, 0.4338], ["Ga", 0.5, 0.8333, 0.4338], ["Ga", 0.5, 0.3333, 0.4338], ["Ga", 0.6667, 0.6667, 0.4338], ["Ga", 0.8333, 1.0, 0.4338], ["Ga", 0.6667, 0.1667, 0.4338], ["Ga", 0.8333, 0.5, 0.4338], ["Ga", 0.0, 0.8333, 0.4338], ["Ga", 1.0, 0.3333, 0.4338], ["N", 0.0, 0.5, 0.4201], ["N", 0.1667, 0.8333, 0.4201], ["N", 0.0, 0.0, 0.4201], ["N", 0.1667, 0.3333, 0.4201], ["N", 0.3333, 0.6667, 0.4201], ["N", 0.3333, 0.1667, 0.4201], ["N", 0.5, 0.5, 0.4201], ["N", 0.6667, 0.8333, 0.4201], ["N", 0.5, 0.0, 0.4201], ["N", 0.6667, 0.3333, 0.4201], ["N", 0.8333, 0.6667, 0.4201], ["N", 0.8333, 0.1667, 0.4201], ["Ga", 0.0, 0.5, 0.3782], ["Ga", 0.1667, 0.8333, 0.3782], ["Ga", 0.0, 0.0, 0.3782], ["Ga", 0.1667, 0.3333, 0.3782], ["Ga", 0.3333, 0.6667, 0.3782], ["Ga", 0.3333, 0.1667, 0.3782], ["Ga", 0.5, 0.5, 0.3782], ["Ga", 0.6667, 0.8333, 0.3782], ["Ga", 0.5, 0.0, 0.3782], ["Ga", 0.6667, 0.3333, 0.3782], ["Ga", 0.8333, 0.6667, 0.3782], ["Ga", 0.8333, 0.1667, 0.3782], ["N", 0.1667, 0.6667, 0.3645], ["N", 0.3333, 1.0, 0.3645], ["N", 0.1667, 0.1667, 0.3645], ["N", 0.3333, 0.5, 0.3645], ["N", 0.5, 0.8333, 0.3645], ["N", 0.5, 0.3333, 0.3645], ["N", 0.6667, 0.6667, 0.3645], ["N", 0.8333, 1.0, 0.3645], ["N", 0.6667, 0.1667, 0.3645], ["N", 0.8333, 0.5, 0.3645], ["N", 0.0, 0.8333, 0.3645], ["N", 1.0, 0.3333, 0.3645], ["H", 0.3333, 1.0, 0.3427], ["H", 0.1667, 0.1667, 0.3427], ["H", 0.3333, 0.5, 0.3427], ["H", 0.5, 0.8333, 0.3427], ["H", 0.6667, 0.6667, 0.3427], ["H", 0.6667, 0.1667, 0.3427], ["H", 0.8333, 0.5, 0.3427], ["H", 0.0, 0.8333, 0.3427], ["H", 1.0, 0.3333, 0.3427], ["Ga", 0.9987, 0.5079, 0.9982], ["Ga", 0.1649, 0.8373, 0.0007], ["Ga", 0.9975, 0.0026, 0.9966], ["Ga", 0.1653, 0.337, 0.0003], ["Ga", 0.3315, 0.6705, 0.0004], ["Ga", 0.3314, 0.167, 0.0021], ["Ga", 0.4982, 0.5027, 0.0012], ["Ga", 0.6635, 0.834, 1.0], ["Ga", 0.4977, 0.0012, 0.0011], ["Ga", 0.6647, 0.3322, 0.0011], ["Ga", 0.8314, 0.6696, 0.9988], ["Ga", 0.8336, 0.1713, 0.0008], ["N", 0.1658, 0.6708, 0.0135], ["N", 0.3317, 0.0027, 0.0156], ["N", 0.162, 0.1664, 0.0129], ["N", 0.3304, 0.5007, 0.0142], ["N", 0.4992, 0.8359, 0.0144], ["N", 0.498, 0.3356, 0.0138], ["N", 0.666, 0.6674, 0.0138], ["N", 0.8327, 0.0006, 0.0125], ["N", 0.6664, 0.1668, 0.0142], ["N", 0.8301, 0.502, 0.0133], ["N", 0.9966, 0.8383, 0.0126], ["N", 0.0013, 0.3422, 0.0134], ["Ga", 0.1666, 0.667, 0.0553], ["Ga", 0.3333, 0.9999, 0.0564], ["Ga", 0.1651, 0.1658, 0.0552], ["Ga", 0.3327, 0.5, 0.0557], ["Ga", 0.5, 0.8336, 0.0557], ["Ga", 0.5, 0.3338, 0.0558], ["Ga", 0.6672, 0.6669, 0.0555], ["Ga", 0.8337, 0.9997, 0.0549], ["Ga", 0.6666, 0.1663, 0.0558], ["Ga", 0.8335, 0.5007, 0.0551], ["Ga", 0.9995, 0.8346, 0.0549], ["Ga", 0.0006, 0.3354, 0.0553], ["N", 0.0, 0.5, 0.0693], ["N", 0.1667, 0.8333, 0.0693], ["N", 0.0, 0.0, 0.0693], ["N", 0.1667, 0.3333, 0.0693], ["N", 0.3333, 0.6667, 0.0693], ["N", 0.3333, 0.1667, 0.0693], ["N", 0.5, 0.5, 0.0693], ["N", 0.6667, 0.8333, 0.0693], ["N", 0.5, 0.0, 0.0693], ["N", 0.6667, 0.3333, 0.0693], ["N", 0.8333, 0.6667, 0.0693], ["N", 0.8333, 0.1667, 0.0693], ["Ga", 0.0, 0.5, 0.1112], ["Ga", 0.1667, 0.8333, 0.1112], ["Ga", 0.0, 0.0, 0.1112], ["Ga", 0.1667, 0.3333, 0.1112], ["Ga", 0.3333, 0.6667, 0.1112], ["Ga", 0.3333, 0.1667, 0.1112], ["Ga", 0.5, 0.5, 0.1112], ["Ga", 0.6667, 0.8333, 0.1112], ["Ga", 0.5, 0.0, 0.1112], ["Ga", 0.6667, 0.3333, 0.1112], ["Ga", 0.8333, 0.6667, 0.1112], ["Ga", 0.8333, 0.1667, 0.1112], ["N", 0.1667, 0.6667, 0.1249], ["N", 0.3333, 1.0, 0.1249], ["N", 0.1667, 0.1667, 0.1249], ["N", 0.3333, 0.5, 0.1249], ["N", 0.5, 0.8333, 0.1249], ["N", 0.5, 0.3333, 0.1249], ["N", 0.6667, 0.6667, 0.1249], ["N", 0.8333, 1.0, 0.1249], ["N", 0.6667, 0.1667, 0.1249], ["N", 0.8333, 0.5, 0.1249], ["N", 0.0, 0.8333, 0.1249], ["N", 1.0, 0.3333, 0.1249], ["Ga", 0.1667, 0.6667, 0.1668], ["Ga", 0.3333, 1.0, 0.1668], ["Ga", 0.1667, 0.1667, 0.1668], ["Ga", 0.3333, 0.5, 0.1668], ["Ga", 0.5, 0.8333, 0.1668], ["Ga", 0.5, 0.3333, 0.1668], ["Ga", 0.6667, 0.6667, 0.1668], ["Ga", 0.8333, 1.0, 0.1668], ["Ga", 0.6667, 0.1667, 0.1668], ["Ga", 0.8333, 0.5, 0.1668], ["Ga", 0.0, 0.8333, 0.1668], ["Ga", 1.0, 0.3333, 0.1668], ["N", 0.0, 0.5, 0.1805], ["N", 0.1667, 0.8333, 0.1805], ["N", 0.0, 0.0, 0.1805], ["N", 0.1667, 0.3333, 0.1805], ["N", 0.3333, 0.6667, 0.1805], ["N", 0.3333, 0.1667, 0.1805], ["N", 0.5, 0.5, 0.1805], ["N", 0.6667, 0.8333, 0.1805], ["N", 0.5, 0.0, 0.1805], ["N", 0.6667, 0.3333, 0.1805], ["N", 0.8333, 0.6667, 0.1805], ["N", 0.8333, 0.1667, 0.1805], ["Ga", 0.0, 0.5, 0.2224], ["Ga", 0.1667, 0.8333, 0.2224], ["Ga", 0.0, 0.0, 0.2224], ["Ga", 0.1667, 0.3333, 0.2224], ["Ga", 0.3333, 0.6667, 0.2224], ["Ga", 0.3333, 0.1667, 0.2224], ["Ga", 0.5, 0.5, 0.2224], ["Ga", 0.6667, 0.8333, 0.2224], ["Ga", 0.5, 0.0, 0.2224], ["Ga", 0.6667, 0.3333, 0.2224], ["Ga", 0.8333, 0.6667, 0.2224], ["Ga", 0.8333, 0.1667, 0.2224], ["N", 0.1667, 0.6667, 0.2361], ["N", 0.3333, 1.0, 0.2361], ["N", 0.1667, 0.1667, 0.2361], ["N", 0.3333, 0.5, 0.2361], ["N", 0.5, 0.8333, 0.2361], ["N", 0.5, 0.3333, 0.2361], ["N", 0.6667, 0.6667, 0.2361], ["N", 0.8333, 1.0, 0.2361], ["N", 0.6667, 0.1667, 0.2361], ["N", 0.8333, 0.5, 0.2361], ["N", 0.0, 0.8333, 0.2361], ["N", 1.0, 0.3333, 0.2361], ["H", 0.3333, 1.0, 0.2579], ["H", 0.1667, 0.1667, 0.2579], ["H", 0.3333, 0.5, 0.2579], ["H", 0.5, 0.8333, 0.2579], ["H", 0.6667, 0.6667, 0.2579], ["H", 0.6667, 0.1667, 0.2579], ["H", 0.8333, 0.5, 0.2579], ["H", 0.0, 0.8333, 0.2579], ["H", 1.0, 0.3333, 0.2579], ["O", 0.9611, 0.0028, 0.6385], ["O", 0.6182, 0.5182, 0.8245], ["O", 0.8671, 0.1898, 0.9625], ["O", 0.278, 0.7145, 0.6875], ["O", 0.1547, 0.3053, 0.96], ["O", 0.762, 0.8165, 0.8954], ["Si", 0.836, 0.0292, 0.649], ["O", 0.1961, 0.051, 0.8164], ["O", 0.6518, 0.2137, 0.9057], ["O", 0.4616, 0.999, 0.963], ["Si", 0.6686, 0.3306, 0.93], ["O", 0.2316, 0.2659, 0.8978], ["Si", 0.6733, 0.5235, 0.8568], ["O", 0.3663, 0.5335, 0.6881], ["O", 0.733, 0.8266, 0.7522], ["Si", 0.7311, 0.488, 0.7506], ["Si", 0.6859, 0.614, 0.6612], ["O", 0.5606, 0.5625, 0.6387], ["Si", 0.4905, 0.6665, 0.9509], ["Si", 0.5987, 0.7032, 0.8904], ["Si", 0.9207, 0.61, 0.9409], ["O", 0.8295, 0.6476, 0.6398], ["O", 0.3569, 0.8669, 0.8737], ["O", 0.5005, 0.0107, 0.7914], ["O", 0.0325, 0.8883, 0.7777], ["O", 0.4857, 0.0211, 0.6446], ["O", 0.9579, 0.503, 0.6391], ["O", 0.1192, 0.4365, 0.6696], ["O", 0.9186, 0.8955, 0.8239], ["Si", 0.567, 0.7627, 0.7442], ["O", 0.3299, 0.0106, 0.9177], ["O", 0.8498, 0.6848, 0.9594], ["O", 0.3299, 0.6375, 0.6393], ["O", 0.332, 0.1552, 0.9613], ["O", 0.0631, 0.5247, 0.8685], ["O", 0.1285, 0.2003, 0.7819], ["Tm", 0.8881, 0.9771, 0.7809], ["O", 0.9853, 0.0502, 0.8797], ["Si", 0.0774, 0.2191, 0.8863], ["Si", 0.3281, 0.0054, 0.952], ["O", 0.1431, 0.9152, 0.8775], ["O", 0.6247, 0.5002, 0.7717], ["O", 0.4784, 0.513, 0.9607], ["Si", 0.8624, 0.3203, 0.7488], ["O", 0.7409, 0.7495, 0.6803], ["Tm", 0.4516, 0.903, 0.6916], ["O", 0.4891, 0.7838, 0.7711], ["O", 0.6351, 0.7963, 0.9616], ["O", 0.2209, 0.3664, 0.734], ["Si", 0.2578, 0.1735, 0.792], ["Si", 0.0361, 0.4163, 0.8432], ["O", 0.0008, 0.7226, 0.9152], ["Si", 0.4133, 0.8439, 0.7916], ["Tm", 0.7031, 0.1698, 0.8147], ["Si", 0.9628, 0.6994, 0.7172], ["O", 0.6205, 0.0251, 0.8511], ["O", 0.0018, 0.5537, 0.9604], ["Si", 0.9963, 0.1905, 0.9474], ["O", 0.8028, 0.6188, 0.7295], ["Si", 0.5562, 0.3503, 0.7005], ["O", 0.2588, 0.7916, 0.7785], ["O", 0.8641, 0.3313, 0.7149], ["Si", 0.4829, 0.8729, 0.8543], ["Tm", 0.8374, 0.9138, 0.7105], ["O", 0.9914, 0.2285, 0.9142], ["Si", 0.3047, 0.9761, 0.8843], ["Tm", 0.3448, 0.3242, 0.9351], ["Tm", 0.806, 0.9599, 0.8522], ["Tm", 0.0686, 0.6065, 0.7893], ["Si", 0.5502, 0.2475, 0.8856], ["O", 0.8008, 0.0445, 0.8112], ["O", 0.642, 0.3036, 0.9628], ["O", 0.6846, 0.9073, 0.6374], ["O", 0.4212, 0.3548, 0.7108], ["O", 0.3831, 0.3265, 0.8013], ["O", 0.3717, 0.1851, 0.6388], ["O", 0.1081, 0.7842, 0.6388], ["O", 0.4804, 0.5946, 0.7377], ["O", 0.9901, 0.035, 0.9533], ["O", 0.518, 0.2021, 0.6854], ["Si", 0.3697, 0.466, 0.7181], ["O", 0.0136, 0.3513, 0.7617], ["O", 0.8613, 0.1803, 0.6353], ["O", 0.5751, 0.5585, 0.8771], ["O", 0.8502, 0.4562, 0.7642], ["O", 0.8017, 0.4774, 0.9222], ["O", 0.6373, 0.3625, 0.8618], ["O", 0.5579, 0.7843, 0.8658], ["O", 0.5921, 0.2805, 0.7971], ["O", 0.0632, 0.6832, 0.7398], ["O", 0.0135, 0.8651, 0.7152], ["O", 0.4101, 0.7959, 0.8244], ["Tm", 0.0312, 0.6887, 0.8694], ["O", 0.5251, 0.3281, 0.9138], ["Si", 0.5529, 0.4014, 0.8002], ["O", 0.8782, 0.3427, 0.8303], ["Si", 0.5043, 0.1776, 0.6507], ["O", 0.9694, 0.1088, 0.74], ["O", 0.489, 0.6579, 0.9162], ["O", 0.962, 0.6325, 0.6859], ["O", 0.132, 0.503, 0.8157], ["O", 0.6533, 0.2958, 0.6377], ["Si", 0.0562, 0.8917, 0.8126], ["Si", 0.9766, 0.6499, 0.6519], ["Si", 0.2665, 0.5804, 0.671], ["O", 0.0642, 0.2931, 0.8572], ["O", 0.831, 0.6368, 0.8604], ["O", 0.6322, 0.3474, 0.7307], ["O", 0.657, 0.478, 0.6804], ["O", 0.3507, 0.6617, 0.9618], ["O", 0.1777, 0.8822, 0.9626], ["Si", 0.0875, 0.259, 0.7528], ["O", 0.395, 0.9824, 0.7261], ["O", 0.7352, 0.1839, 0.7629], ["Tm", 0.9121, 0.3226, 0.6725], ["O", 0.583, 0.8534, 0.7154], ["Tm", 0.9658, 0.8978, 0.9143], ["Tm", 0.1944, 0.9058, 0.747], ["Tm", 0.5195, 0.1409, 0.7573], ["O", 0.3118, 0.1213, 0.7648], ["O", 0.4161, 0.1259, 0.8697], ["O", 0.0647, 0.7542, 0.8215], ["O", 0.847, 0.073, 0.6822]]}, "structure_after_r2scan": {"lattice_angstrom": [[9.567, 5.524, 0.0], [-9.567, 5.524, 0.0], [0.0, 0.0, 46.718]], "sites_fractional": [["Ga", 0.999, 0.5001, 0.5985], ["Ga", 0.1634, 0.8298, 0.6016], ["Ga", 0.9963, 0.0014, 0.6026], ["Ga", 0.179, 0.3514, 0.6013], ["Ga", 0.3269, 0.6491, 0.6011], ["Ga", 0.3388, 0.1691, 0.6019], ["Ga", 0.5108, 0.5036, 0.6007], ["Ga", 0.667, 0.8373, 0.6], ["Ga", 0.4988, 0.9936, 0.6023], ["Ga", 0.6695, 0.3299, 0.5993], ["Ga", 0.8331, 0.6676, 0.5983], ["Ga", 0.8356, 0.1676, 0.5987], ["N", 0.169, 0.6654, 0.5871], ["N", 0.3313, 0.9966, 0.5882], ["N", 0.1694, 0.1727, 0.5907], ["N", 0.3463, 0.4993, 0.5845], ["N", 0.4911, 0.8244, 0.5884], ["N", 0.5045, 0.3345, 0.5867], ["N", 0.6715, 0.6734, 0.5863], ["N", 0.835, 0.0021, 0.5853], ["N", 0.6651, 0.1599, 0.5861], ["N", 0.8317, 0.4994, 0.5855], ["N", 0.0007, 0.8369, 0.5873], ["N", 0.0055, 0.3365, 0.5871], ["Ga", 0.1678, 0.6674, 0.5452], ["Ga", 0.3331, 0.9994, 0.5459], ["Ga", 0.167, 0.1677, 0.5465], ["Ga", 0.3353, 0.4999, 0.544], ["Ga", 0.4983, 0.8322, 0.5457], ["Ga", 0.5004, 0.3339, 0.5452], ["Ga", 0.6669, 0.6676, 0.5447], ["Ga", 0.8338, 1.0, 0.5446], ["Ga", 0.6659, 0.1652, 0.5448], ["Ga", 0.8324, 0.4995, 0.5442], ["Ga", 0.0004, 0.8346, 0.5453], ["Ga", 0.0011, 0.3335, 0.5448], ["N", 0.0, 0.5, 0.5313], ["N", 0.1667, 0.8333, 0.5313], ["N", 0.0, 0.0, 0.5313], ["N", 0.1667, 0.3333, 0.5313], ["N", 0.3333, 0.6667, 0.5313], ["N", 0.3333, 0.1667, 0.5313], ["N", 0.5, 0.5, 0.5313], ["N", 0.6667, 0.8333, 0.5313], ["N", 0.5, 0.0, 0.5313], ["N", 0.6667, 0.3333, 0.5313], ["N", 0.8333, 0.6667, 0.5313], ["N", 0.8333, 0.1667, 0.5313], ["Ga", 0.0, 0.5, 0.4894], ["Ga", 0.1667, 0.8333, 0.4894], ["Ga", 0.0, 0.0, 0.4894], ["Ga", 0.1667, 0.3333, 0.4894], ["Ga", 0.3333, 0.6667, 0.4894], ["Ga", 0.3333, 0.1667, 0.4894], ["Ga", 0.5, 0.5, 0.4894], ["Ga", 0.6667, 0.8333, 0.4894], ["Ga", 0.5, 0.0, 0.4894], ["Ga", 0.6667, 0.3333, 0.4894], ["Ga", 0.8333, 0.6667, 0.4894], ["Ga", 0.8333, 0.1667, 0.4894], ["N", 0.1667, 0.6667, 0.4757], ["N", 0.3333, 1.0, 0.4757], ["N", 0.1667, 0.1667, 0.4757], ["N", 0.3333, 0.5, 0.4757], ["N", 0.5, 0.8333, 0.4757], ["N", 0.5, 0.3333, 0.4757], ["N", 0.6667, 0.6667, 0.4757], ["N", 0.8333, 1.0, 0.4757], ["N", 0.6667, 0.1667, 0.4757], ["N", 0.8333, 0.5, 0.4757], ["N", 0.0, 0.8333, 0.4757], ["N", 1.0, 0.3333, 0.4757], ["Ga", 0.1667, 0.6667, 0.4338], ["Ga", 0.3333, 1.0, 0.4338], ["Ga", 0.1667, 0.1667, 0.4338], ["Ga", 0.3333, 0.5, 0.4338], ["Ga", 0.5, 0.8333, 0.4338], ["Ga", 0.5, 0.3333, 0.4338], ["Ga", 0.6667, 0.6667, 0.4338], ["Ga", 0.8333, 1.0, 0.4338], ["Ga", 0.6667, 0.1667, 0.4338], ["Ga", 0.8333, 0.5, 0.4338], ["Ga", 0.0, 0.8333, 0.4338], ["Ga", 1.0, 0.3333, 0.4338], ["N", 0.0, 0.5, 0.4201], ["N", 0.1667, 0.8333, 0.4201], ["N", 0.0, 0.0, 0.4201], ["N", 0.1667, 0.3333, 0.4201], ["N", 0.3333, 0.6667, 0.4201], ["N", 0.3333, 0.1667, 0.4201], ["N", 0.5, 0.5, 0.4201], ["N", 0.6667, 0.8333, 0.4201], ["N", 0.5, 0.0, 0.4201], ["N", 0.6667, 0.3333, 0.4201], ["N", 0.8333, 0.6667, 0.4201], ["N", 0.8333, 0.1667, 0.4201], ["Ga", 0.0, 0.5, 0.3782], ["Ga", 0.1667, 0.8333, 0.3782], ["Ga", 0.0, 0.0, 0.3782], ["Ga", 0.1667, 0.3333, 0.3782], ["Ga", 0.3333, 0.6667, 0.3782], ["Ga", 0.3333, 0.1667, 0.3782], ["Ga", 0.5, 0.5, 0.3782], ["Ga", 0.6667, 0.8333, 0.3782], ["Ga", 0.5, 0.0, 0.3782], ["Ga", 0.6667, 0.3333, 0.3782], ["Ga", 0.8333, 0.6667, 0.3782], ["Ga", 0.8333, 0.1667, 0.3782], ["N", 0.1667, 0.6667, 0.3645], ["N", 0.3333, 1.0, 0.3645], ["N", 0.1667, 0.1667, 0.3645], ["N", 0.3333, 0.5, 0.3645], ["N", 0.5, 0.8333, 0.3645], ["N", 0.5, 0.3333, 0.3645], ["N", 0.6667, 0.6667, 0.3645], ["N", 0.8333, 1.0, 0.3645], ["N", 0.6667, 0.1667, 0.3645], ["N", 0.8333, 0.5, 0.3645], ["N", 0.0, 0.8333, 0.3645], ["N", 1.0, 0.3333, 0.3645], ["H", 0.3333, 1.0, 0.3427], ["H", 0.1667, 0.1667, 0.3427], ["H", 0.3333, 0.5, 0.3427], ["H", 0.5, 0.8333, 0.3427], ["H", 0.6667, 0.6667, 0.3427], ["H", 0.6667, 0.1667, 0.3427], ["H", 0.8333, 0.5, 0.3427], ["H", 0.0, 0.8333, 0.3427], ["H", 1.0, 0.3333, 0.3427], ["Ga", 0.0004, 0.5044, 0.9991], ["Ga", 0.1644, 0.8362, 0.0006], ["Ga", 0.998, 0.0012, 0.9983], ["Ga", 0.1669, 0.3348, 0.9999], ["Ga", 0.3333, 0.669, 0.9997], ["Ga", 0.3314, 0.1646, 0.0008], ["Ga", 0.4991, 0.5009, 0.0012], ["Ga", 0.6642, 0.8324, 0.9999], ["Ga", 0.4965, 0.9992, 0.0004], ["Ga", 0.6654, 0.3302, 0.002], ["Ga", 0.8331, 0.6673, 0.9988], ["Ga", 0.8342, 0.1694, 0.0009], ["N", 0.1679, 0.6706, 0.0133], ["N", 0.3315, 0.0015, 0.0153], ["N", 0.1644, 0.1657, 0.0132], ["N", 0.3313, 0.4995, 0.014], ["N", 0.4998, 0.8348, 0.0141], ["N", 0.4974, 0.3332, 0.0136], ["N", 0.6676, 0.6658, 0.0136], ["N", 0.8321, 0.9989, 0.0131], ["N", 0.666, 0.1635, 0.0144], ["N", 0.8315, 0.5005, 0.0135], ["N", 0.9963, 0.8354, 0.0131], ["N", 0.003, 0.3396, 0.0137], ["Ga", 0.1673, 0.6673, 0.0551], ["Ga", 0.3332, 0.0001, 0.0561], ["Ga", 0.166, 0.1661, 0.0552], ["Ga", 0.3326, 0.4999, 0.0555], ["Ga", 0.5, 0.8337, 0.0554], ["Ga", 0.4993, 0.3333, 0.0556], ["Ga", 0.6675, 0.6668, 0.0553], ["Ga", 0.8332, 0.9994, 0.0551], ["Ga", 0.6664, 0.1654, 0.0558], ["Ga", 0.8336, 0.5008, 0.0553], ["Ga", 0.9993, 0.834, 0.0551], ["Ga", 0.001, 0.335, 0.0553], ["N", 0.0, 0.5, 0.0693], ["N", 0.1667, 0.8333, 0.0693], ["N", 0.0, 0.0, 0.0693], ["N", 0.1667, 0.3333, 0.0693], ["N", 0.3333, 0.6667, 0.0693], ["N", 0.3333, 0.1667, 0.0693], ["N", 0.5, 0.5, 0.0693], ["N", 0.6667, 0.8333, 0.0693], ["N", 0.5, 0.0, 0.0693], ["N", 0.6667, 0.3333, 0.0693], ["N", 0.8333, 0.6667, 0.0693], ["N", 0.8333, 0.1667, 0.0693], ["Ga", 0.0, 0.5, 0.1112], ["Ga", 0.1667, 0.8333, 0.1112], ["Ga", 0.0, 0.0, 0.1112], ["Ga", 0.1667, 0.3333, 0.1112], ["Ga", 0.3333, 0.6667, 0.1112], ["Ga", 0.3333, 0.1667, 0.1112], ["Ga", 0.5, 0.5, 0.1112], ["Ga", 0.6667, 0.8333, 0.1112], ["Ga", 0.5, 0.0, 0.1112], ["Ga", 0.6667, 0.3333, 0.1112], ["Ga", 0.8333, 0.6667, 0.1112], ["Ga", 0.8333, 0.1667, 0.1112], ["N", 0.1667, 0.6667, 0.1249], ["N", 0.3333, 1.0, 0.1249], ["N", 0.1667, 0.1667, 0.1249], ["N", 0.3333, 0.5, 0.1249], ["N", 0.5, 0.8333, 0.1249], ["N", 0.5, 0.3333, 0.1249], ["N", 0.6667, 0.6667, 0.1249], ["N", 0.8333, 1.0, 0.1249], ["N", 0.6667, 0.1667, 0.1249], ["N", 0.8333, 0.5, 0.1249], ["N", 0.0, 0.8333, 0.1249], ["N", 1.0, 0.3333, 0.1249], ["Ga", 0.1667, 0.6667, 0.1668], ["Ga", 0.3333, 1.0, 0.1668], ["Ga", 0.1667, 0.1667, 0.1668], ["Ga", 0.3333, 0.5, 0.1668], ["Ga", 0.5, 0.8333, 0.1668], ["Ga", 0.5, 0.3333, 0.1668], ["Ga", 0.6667, 0.6667, 0.1668], ["Ga", 0.8333, 1.0, 0.1668], ["Ga", 0.6667, 0.1667, 0.1668], ["Ga", 0.8333, 0.5, 0.1668], ["Ga", 0.0, 0.8333, 0.1668], ["Ga", 1.0, 0.3333, 0.1668], ["N", 0.0, 0.5, 0.1805], ["N", 0.1667, 0.8333, 0.1805], ["N", 0.0, 0.0, 0.1805], ["N", 0.1667, 0.3333, 0.1805], ["N", 0.3333, 0.6667, 0.1805], ["N", 0.3333, 0.1667, 0.1805], ["N", 0.5, 0.5, 0.1805], ["N", 0.6667, 0.8333, 0.1805], ["N", 0.5, 0.0, 0.1805], ["N", 0.6667, 0.3333, 0.1805], ["N", 0.8333, 0.6667, 0.1805], ["N", 0.8333, 0.1667, 0.1805], ["Ga", 0.0, 0.5, 0.2224], ["Ga", 0.1667, 0.8333, 0.2224], ["Ga", 0.0, 0.0, 0.2224], ["Ga", 0.1667, 0.3333, 0.2224], ["Ga", 0.3333, 0.6667, 0.2224], ["Ga", 0.3333, 0.1667, 0.2224], ["Ga", 0.5, 0.5, 0.2224], ["Ga", 0.6667, 0.8333, 0.2224], ["Ga", 0.5, 0.0, 0.2224], ["Ga", 0.6667, 0.3333, 0.2224], ["Ga", 0.8333, 0.6667, 0.2224], ["Ga", 0.8333, 0.1667, 0.2224], ["N", 0.1667, 0.6667, 0.2361], ["N", 0.3333, 1.0, 0.2361], ["N", 0.1667, 0.1667, 0.2361], ["N", 0.3333, 0.5, 0.2361], ["N", 0.5, 0.8333, 0.2361], ["N", 0.5, 0.3333, 0.2361], ["N", 0.6667, 0.6667, 0.2361], ["N", 0.8333, 1.0, 0.2361], ["N", 0.6667, 0.1667, 0.2361], ["N", 0.8333, 0.5, 0.2361], ["N", 0.0, 0.8333, 0.2361], ["N", 1.0, 0.3333, 0.2361], ["H", 0.3333, 1.0, 0.2579], ["H", 0.1667, 0.1667, 0.2579], ["H", 0.3333, 0.5, 0.2579], ["H", 0.5, 0.8333, 0.2579], ["H", 0.6667, 0.6667, 0.2579], ["H", 0.6667, 0.1667, 0.2579], ["H", 0.8333, 0.5, 0.2579], ["H", 0.0, 0.8333, 0.2579], ["H", 1.0, 0.3333, 0.2579], ["O", 0.9493, 0.9914, 0.6407], ["O", 0.5963, 0.4651, 0.8274], ["O", 0.8727, 0.1891, 0.963], ["O", 0.323, 0.6999, 0.6717], ["O", 0.1587, 0.2994, 0.9597], ["O", 0.7683, 0.7858, 0.9009], ["Si", 0.8181, 0.0098, 0.6508], ["O", 0.2115, 0.0108, 0.8146], ["O", 0.663, 0.1922, 0.9091], ["O", 0.4512, 0.9865, 0.9626], ["Si", 0.6701, 0.3112, 0.9315], ["O", 0.2374, 0.2658, 0.8962], ["Si", 0.6733, 0.4934, 0.8579], ["O", 0.3456, 0.4837, 0.6864], ["O", 0.7316, 0.779, 0.7534], ["Si", 0.7357, 0.457, 0.7519], ["Si", 0.6808, 0.5883, 0.6611], ["O", 0.5551, 0.5378, 0.6387], ["Si", 0.4957, 0.6626, 0.95], ["Si", 0.6112, 0.6796, 0.8913], ["Si", 0.9242, 0.5946, 0.9408], ["O", 0.8274, 0.635, 0.6396], ["O", 0.411, 0.853, 0.8803], ["O", 0.5113, 0.9672, 0.7887], ["O", 0.0421, 0.8436, 0.7775], ["O", 0.498, 0.013, 0.6428], ["O", 0.9672, 0.5031, 0.6372], ["O", 0.0946, 0.4263, 0.6777], ["O", 0.9414, 0.8697, 0.8245], ["Si", 0.5643, 0.7123, 0.7464], ["O", 0.3135, 0.9844, 0.916], ["O", 0.8609, 0.6806, 0.9589], ["O", 0.2507, 0.5075, 0.6322], ["O", 0.3312, 0.1495, 0.9597], ["O", 0.0419, 0.4699, 0.8696], ["O", 0.1288, 0.1526, 0.7803], ["Tm", 0.898, 0.9316, 0.7807], ["O", 0.006, 0.0162, 0.8849], ["Si", 0.0763, 0.1863, 0.8874], ["Si", 0.3213, 0.9961, 0.9502], ["O", 0.1804, 0.8645, 0.8689], ["O", 0.6405, 0.4759, 0.7749], ["O", 0.4836, 0.5097, 0.9608], ["Si", 0.8663, 0.2891, 0.7482], ["O", 0.7292, 0.7193, 0.6808], ["Tm", 0.4891, 0.882, 0.6888], ["O", 0.4881, 0.724, 0.7748], ["O", 0.6396, 0.7928, 0.9615], ["O", 0.2183, 0.3202, 0.7333], ["Si", 0.2628, 0.1303, 0.7897], ["Si", 0.0347, 0.3748, 0.8431], ["O", 0.0061, 0.7033, 0.9149], ["Si", 0.4181, 0.8008, 0.7926], ["Tm", 0.7159, 0.1355, 0.8115], ["Si", 0.9625, 0.6665, 0.7167], ["O", 0.6486, 0.004, 0.85], ["O", 0.0042, 0.541, 0.9611], ["Si", 0.999, 0.1815, 0.9483], ["O", 0.8054, 0.5846, 0.7301], ["Si", 0.5607, 0.3248, 0.7008], ["O", 0.262, 0.7434, 0.7795], ["O", 0.8537, 0.3001, 0.7147], ["Si", 0.5125, 0.8525, 0.8551], ["Tm", 0.8273, 0.8795, 0.7116], ["O", 0.9895, 0.2003, 0.9145], ["Si", 0.3283, 0.9419, 0.8832], ["Tm", 0.356, 0.3251, 0.9327], ["Tm", 0.8379, 0.9479, 0.8518], ["Tm", 0.0708, 0.5481, 0.7923], ["Si", 0.5647, 0.2206, 0.8867], ["O", 0.8237, 0.0179, 0.8101], ["O", 0.6412, 0.2916, 0.9643], ["O", 0.6716, 0.887, 0.6373], ["O", 0.4158, 0.3148, 0.7078], ["O", 0.3834, 0.2863, 0.7983], ["O", 0.3865, 0.1798, 0.6397], ["O", 0.1083, 0.7836, 0.6394], ["O", 0.4756, 0.5472, 0.7364], ["O", 0.9892, 0.0276, 0.9569], ["O", 0.5391, 0.1827, 0.6852], ["Si", 0.3616, 0.4222, 0.7165], ["O", 0.0173, 0.3159, 0.7609], ["O", 0.8514, 0.1666, 0.6385], ["O", 0.5809, 0.5281, 0.8805], ["O", 0.8544, 0.4218, 0.7643], ["O", 0.7991, 0.4618, 0.9238], ["O", 0.659, 0.3417, 0.8648], ["O", 0.5916, 0.7639, 0.8643], ["O", 0.5935, 0.2416, 0.7966], ["O", 0.0685, 0.6426, 0.7358], ["O", 0.0119, 0.831, 0.7156], ["O", 0.4205, 0.7749, 0.8269], ["Tm", 0.0255, 0.649, 0.8691], ["O", 0.5254, 0.2973, 0.9142], ["Si", 0.5527, 0.3616, 0.8006], ["O", 0.8965, 0.3286, 0.8228], ["Si", 0.5176, 0.1668, 0.6504], ["O", 0.9625, 0.0685, 0.7397], ["O", 0.4927, 0.6447, 0.9155], ["O", 0.9537, 0.6031, 0.6842], ["O", 0.1568, 0.4674, 0.8199], ["O", 0.6678, 0.2906, 0.638], ["Si", 0.07, 0.8509, 0.8123], ["Si", 0.9781, 0.6439, 0.651], ["Si", 0.2509, 0.5327, 0.6682], ["O", 0.027, 0.2276, 0.8572], ["O", 0.8287, 0.6157, 0.8588], ["O", 0.6269, 0.3198, 0.732], ["O", 0.6595, 0.4543, 0.6805], ["O", 0.3573, 0.66, 0.9613], ["O", 0.1688, 0.8799, 0.9623], ["Si", 0.085, 0.2159, 0.7523], ["O", 0.405, 0.9397, 0.7235], ["O", 0.7413, 0.1507, 0.7621], ["Tm", 0.887, 0.3312, 0.6712], ["O", 0.5785, 0.8078, 0.7187], ["Tm", 0.9586, 0.869, 0.9222], ["Tm", 0.2029, 0.8578, 0.7463], ["Tm", 0.5244, 0.1, 0.7552], ["O", 0.3171, 0.0776, 0.7626], ["O", 0.4387, 0.0966, 0.8699], ["O", 0.0633, 0.7047, 0.821], ["O", 0.7932, 0.0194, 0.6843]]}, "definitions": "The barrier for holes is the channel's valence edge less the insulator's, and that for electrons is the insulator's conduction edge less the channel's. By our own rule, the glass's valence edge passes over one filled level for every 20 anions, which in oxides usually puts it 0.2 to 0.7 eV under the highest, and with nitrogen can put it further. Its conduction edge passes over up to as many empty levels that are spread over fewer than ten atoms.", "run_times": ["r²SCAN and HSE06 on the channel's crystal in our DFT code (4 atoms): 11 s on 16 vCPUs (Intel Xeon).", "melt, quench and vibrations of the glass with PET-MAD, 6 runs (114 atoms): 1,681 to 2,098 s each on 4 vCPUs (AMD EPYC, Intel Xeon).", "r²SCAN relaxation of the glass in our DFT code, 6 runs (114 atoms): 259 to 914 s each on 16 vCPUs (AMD EPYC, Intel Xeon).", "levels of the glass in our DFT code, once with HSE06 and twice with dielectric-dependent PBE0, 6 runs (114 atoms): 216 to 539 s each on 16 vCPUs (AMD EPYC, Intel Xeon).", "melt and quench of the insulator on the channel with PET-MAD, 10 runs (291 atoms): 1,097 to 1,828 s each on 16 vCPUs (AMD EPYC, Intel Xeon).", "r²SCAN relaxation of the stack in our DFT code, 10 runs (381 atoms): 463 to 1,417 s each on 16 vCPUs (AMD EPYC, Intel Xeon)."]}